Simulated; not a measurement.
{"subject": "Diffusion of In in place of Rh, with one Rh vacancy, along the Σ3 (111)[1-10] symmetric tilt boundary of RhAl (CsCl type)", "series": ["Vacancies, alone or with a guest, diffusing along the Σ3 (111)[1-10] symmetric tilt boundary of RhAl (CsCl type), in which the moving element changes", "Diffusion of In in place of Rh, with one Rh vacancy, along grain boundaries of RhAl (CsCl type), in which the boundary changes"], "method": "Plane-wave PAW r²SCAN in our DFT code, at a cutoff of 450 eV, with no spin–orbit coupling, zero-point energy, tunnelling or entropy. The periodic cell has 112 sites and one defect, 8.4 Å from its images. Its size is fixed, as are the atoms at its second boundary, 12.4 Å away. The perfect crystal's cell has 128 sites, and meshes that are about as dense. A learned potential proposed the defect's forms and the hops between them, some of several atoms at once, within about 4.5 Å of the boundary. An optimiser of ours then relaxed on r²SCAN's forces the forms that might be lowest, and the forms and saddles of the lowest routes, aiming at 0.03 eV/Å, on 6 k-points and with a Gaussian smearing of 0.25 eV. Those runs had no spin. Hops in which atoms pass from site to site in a ring round the cell, or that take an antisite about half its width from the rest of the defect, were left out. Each relaxed hop was traced from end to end, in steps that move no atom by more than about 1 Å, so a short one may have no points but its ends and its top. No frequencies were calculated. Each energy is a single point on 39 k-points, with a search for lower electronic states, extrapolated from a smearing of 0.15 eV. There the program solves a few k-points and interpolates to the rest, and the search's trials take a coarser mesh. The other methods are such single points on r²SCAN's deciding structures, on 39 k-points, scaled to their own volume of RhAl: PBEsol (360 eV, lengths × 0.9977) and RPBE (360 eV, lengths × 1.0142). Lengths, charges and moments are r²SCAN's. A route is a chain of hops that carries In on without end, at least partly along the named direction, and its migration barrier is its highest point over that defect's lowest form. A guest and its vacancy or extra atom travel together, within about half the cell's width, so routes on which they part are left out. Of the host's atoms only Rh was sent from site to site, so forms and routes with antisites weren't sought, though any that turned up count. They could raise or lower the barrier. Each migration barrier counts from the lowest state in its own cell, so where the boundary binds the mover it can have a higher one than the crystal and still carry more.", "known_errors": "In random cases without a gap, a second search, twice as hard and on another potential, changed the easiest direction's value by 0.03 eV on average (2% of the mean value), and by over 0.1 eV in 4 of 32, and the other direction's by 0.02 eV on average (1% of the mean value), and by over 0.1 eV in 3 of 32. In tests, mostly of metals' grain boundaries, a new search in a cell of about twice the area changed the easiest direction's value by 0.15 eV on average (8% of the mean value), and by over 0.1 eV in 7 of 12, and the other direction's by 0.13 eV on average (6% of the mean value), and by over 0.1 eV in 3 of 11. One ordered boundary or interface at 0 K isn't a real one, which is more disordered and has many routes. ", "lab_check": "Too few measurements could be compared to pass or fail our migration barriers in conducting compounds. The mean error of r²SCAN was 1.56 eV for 3 loosely measured activation energies of guests in films of TiN (205% of their size, with all of ours too high). Such measurements disagree widely, and a film may have open gaps between its grains.", "clean_boundary": {"method": "r²SCAN", "crystal": "CsCl type", "sigma": 3, "disorientation_deg": 60.0, "energy_J_m2": 1.667, "excess_volume_A": 0.4, "work_of_separation_J_m2": 3.26, "roomiest_hole_radius_A": 2.08, "roomiest_hole_radius_in_the_bulk_A": 1.67, "repeat_in_coincidence_cells": 1, "found_by": "A search of 989 trials on interatomic potentials, ranked by the learned PET-MAD, varied the grains' slide, the boundary's number of atoms and its repeat, at the crystal's composition. r²SCAN relaxed the lowest candidates, and this is the lowest of those that ended soundly, or the simplest that ties with it."}, "doubts": ["Some of these results are doubtful; see the notes after them."], "in_the_perfect_crystal": [{"defect": "In in place of Rh, with one Rh vacancy", "searched": {"PET-MAD": {"starts": 20, "forms": 5, "paths": 17}, "r²SCAN": {"forms": 4, "paths": 2}}, "forms": [{"form": "A", "In": {"neighbours_A": {"Al": [2.71, 2.71, 2.71, 2.71, 2.71, 2.71, 2.74, 2.74], "Rh": [2.91, 2.91, 2.93, 2.93, 2.99, 2.99]}, "next_atom_beyond_those_A": 4.18, "Voronoi_volume_A3": 14.7, "from_the_nearest_Rh_site_A": 0.06, "Bader_charge_e": -0.3}, "emptiest_Rh_site_before_it_was_emptied": {"neighbours_A": {"Al": [2.58, 2.58, 2.58, 2.58, 2.58, 2.58, 2.58, 2.58], "Rh": [2.98, 2.98, 2.98, 2.98, 2.98, 2.98]}, "next_atom_beyond_those_A": 4.21, "Voronoi_volume_A3": 13.2}, "nearest_atom_to_that_site_now_A": 2.37, "In_to_that_A": 4.16, "over_the_lowest_form_eV": {"r²SCAN": 0.0}}, {"form": "B", "In": {"neighbours_A": {"Al": [2.71, 2.71, 2.71, 2.71, 2.71, 2.71, 2.71, 2.71], "Rh": [2.87, 2.93, 2.93, 2.94, 2.94]}, "next_atom_beyond_those_A": 4.21, "Voronoi_volume_A3": 14.8, "from_the_nearest_Rh_site_A": 0.02, "Bader_charge_e": -0.78}, "emptiest_Rh_site_before_it_was_emptied": {"neighbours_A": {"Al": [2.58, 2.58, 2.58, 2.58, 2.58, 2.58, 2.58, 2.58], "Rh": [2.98, 2.98, 2.98, 2.98, 2.98, 2.98]}, "next_atom_beyond_those_A": 4.21, "Voronoi_volume_A3": 13.2}, "nearest_atom_to_that_site_now_A": 2.48, "In_to_that_A": 3.0, "over_the_lowest_form_eV": {"r²SCAN": 0.09}}], "main_hops": [{"hop": 1, "between_forms": ["B", "B"], "atoms_that_move_A": [["In", 3.02]], "In_at_the_top": {"neighbours_A": {"Al": [2.45, 2.46, 2.47, 2.47]}, "next_atom_beyond_those_A": 3.29, "Voronoi_volume_A3": 18.3, "Bader_charge_e": -0.74}, "top_over_its_two_ends_eV": {"r²SCAN": [2.27, 2.27]}, "top_over_the_lowest_form_eV": {"r²SCAN": 2.36}}, {"hop": 2, "between_forms": ["B", "A"], "atoms_that_move_A": [["Rh", 3.04]], "Rh_at_the_top": {"neighbours_A": {"Al": [2.29, 2.29, 2.37, 2.37]}, "next_atom_beyond_those_A": 3.1, "Voronoi_volume_A3": 17.0, "Bader_charge_e": -1.8}, "top_over_its_two_ends_eV": {"r²SCAN": [3.46, 3.56]}, "top_over_the_lowest_form_eV": {"r²SCAN": 3.56}}], "lowest_route_in_any_direction": {"hops_in_a_repeat": 5, "repeat_A": 2.98, "highest_hop": 2, "migration_barrier_eV": {"r²SCAN": 3.56, "PBEsol": 3.47, "RPBE": 3.09}}}], "at_the_boundary": [{"defect": "In in place of Rh, with one Rh vacancy", "searched": {"PET-MAD": {"starts": 47, "forms": 59, "paths": 203}, "r²SCAN": {"forms": 11, "paths": 6, "further_tops_looked_at": 1}}, "forms": [{"form": "A", "In": {"height_A": 0.0, "neighbours_A": {"Rh": [2.59, 2.59, 2.59], "Al": [2.81, 2.81, 2.81, 2.81, 2.81, 2.81]}, "next_atom_beyond_those_A": 3.59, "Voronoi_volume_A3": 17.7, "from_the_nearest_Rh_site_A": 1.93}, "emptiest_Rh_site_before_it_was_emptied": {"height_A": 1.93, "neighbours_A": {"Al": [2.53, 2.53, 2.53, 2.55, 2.55, 2.55, 2.55], "Rh": [2.99, 2.99, 2.99, 3.11, 3.11, 3.11]}, "next_atom_beyond_those_A": 3.87, "Voronoi_volume_A3": 14.4}, "nearest_atom_to_that_site_now_A": 1.93, "In_to_that_A": 1.93, "over_the_lowest_form_eV": {"r²SCAN": 0.0}}, {"form": "B", "In": {"height_A": 1.25, "neighbours_A": {"Al": [2.61, 2.71, 2.72, 2.99, 3.26], "Rh": [2.63, 2.64, 2.68, 2.98]}, "next_atom_beyond_those_A": 3.47, "Voronoi_volume_A3": 18.0, "from_the_nearest_Rh_site_A": 1.72}, "emptiest_Rh_site_before_it_was_emptied": {"height_A": 1.93, "neighbours_A": {"Al": [2.53, 2.53, 2.53, 2.55, 2.55, 2.55, 2.55], "Rh": [2.99, 2.99, 2.99, 3.11, 3.11, 3.11]}, "next_atom_beyond_those_A": 3.87, "Voronoi_volume_A3": 14.4}, "nearest_atom_to_that_site_now_A": 1.46, "In_to_that_A": 3.05, "host_atoms_well_off_their_sites": 1, "over_the_lowest_form_eV": {"r²SCAN": 0.15}}, {"form": "C", "In": {"height_A": 0.82, "neighbours_A": {"Rh": [2.65, 2.7, 2.71, 2.77], "Al": [2.8, 2.84, 2.85, 2.89, 3.07, 3.09, 3.18, 3.19, 3.29]}, "next_atom_beyond_those_A": 3.6, "Voronoi_volume_A3": 17.0, "from_the_nearest_Rh_site_A": 1.13}, "emptiest_Rh_site_before_it_was_emptied": {"height_A": 1.93, "neighbours_A": {"Al": [2.53, 2.53, 2.53, 2.55, 2.55, 2.55, 2.55], "Rh": [2.99, 2.99, 2.99, 3.11, 3.11, 3.11]}, "next_atom_beyond_those_A": 3.87, "Voronoi_volume_A3": 14.4}, "nearest_atom_to_that_site_now_A": 1.87, "In_to_that_A": 4.35, "over_the_lowest_form_eV": {"r²SCAN": 0.32}}, {"form": "D", "In": {"height_A": 1.23, "neighbours_A": {"Al": [2.56, 2.73, 2.73], "Rh": [2.59, 2.67, 2.67, 2.88, 2.88]}, "next_atom_beyond_those_A": 3.29, "Voronoi_volume_A3": 17.2, "from_the_nearest_Rh_site_A": 1.91}, "antisites": ["Al on Rh, 5.2 Å from the empty site", "In on Al, 2.5 Å from the empty site"], "element_of_the_empty_site": "Rh", "emptiest_Rh_site_before_it_was_emptied": {"height_A": 0.0, "neighbours_A": {"Al": [2.71, 2.71, 2.72, 2.72, 2.72, 2.72, 2.72, 2.72], "Rh": [3.11, 3.11, 3.11, 3.11, 3.11, 3.11]}, "next_atom_beyond_those_A": 4.21, "Voronoi_volume_A3": 16.2}, "nearest_atom_to_that_site_now_A": 0.15, "In_to_that_A": 3.32, "host_atoms_well_off_their_sites": 1, "over_the_lowest_form_eV": {"r²SCAN": 1.2}}, {"form": "E", "In": {"height_A": 1.25, "neighbours_A": {"Al": [2.55, 2.71, 2.89, 2.99, 3.02], "Rh": [2.59, 2.71, 2.92, 2.98, 3.06]}, "next_atom_beyond_those_A": 3.81, "Voronoi_volume_A3": 19.7, "from_the_nearest_Rh_site_A": 2.37}, "antisites": ["In on Al, 2.5 Å from the empty site"], "atoms_between_sites": ["Al"], "element_of_the_empty_site": "Rh", "emptiest_Rh_site_before_it_was_emptied": {"height_A": 1.93, "neighbours_A": {"Al": [2.53, 2.53, 2.53, 2.55, 2.55, 2.55, 2.55], "Rh": [2.99, 2.99, 2.99, 3.11, 3.11, 3.11]}, "next_atom_beyond_those_A": 3.87, "Voronoi_volume_A3": 14.4}, "nearest_atom_to_that_site_now_A": 2.37, "In_to_that_A": 2.44, "host_atoms_well_off_their_sites": 1, "over_the_lowest_form_eV": {"r²SCAN": 1.24}}], "main_hops": [{"hop": 1, "between_forms": ["C", "E"], "atoms_that_move_A": [["Al", 2.97], ["In", 2.33]], "In_at_the_top": {"height_A": 0.87, "neighbours_A": {"Rh": [2.67, 2.69, 2.87, 2.89], "Al": [2.81, 2.85, 2.92, 2.94, 2.96, 3.02, 3.24]}, "next_atom_beyond_those_A": 3.35, "Voronoi_volume_A3": 17.8}, "top_over_its_two_ends_eV": {"r²SCAN": [1.33, 0.41]}, "top_over_the_lowest_form_eV": {"r²SCAN": 1.65}}, {"hop": 2, "between_forms": ["C", "one that isn't listed"], "atoms_that_move_A": [["Rh", 3.21]], "Rh_at_the_top": {"height_A": 1.04, "neighbours_A": {"Al": [2.41, 2.41, 2.52, 2.63]}, "next_atom_beyond_those_A": 2.9, "Voronoi_volume_A3": 17.0}, "top_over_the_lowest_form_eV": {"r²SCAN": 1.96}}, {"hop": 3, "between_forms": ["E", "D"], "atoms_that_move_A": [["Rh", 3.08], ["Al", 2.43]], "Rh_at_the_top": {"height_A": 0.29, "neighbours_A": {"Al": [2.4, 2.46, 2.5, 2.63, 2.77], "Rh": [2.76], "In": [2.92]}, "next_atom_beyond_those_A": 3.13, "Voronoi_volume_A3": 17.7}, "top_over_its_two_ends_eV": {"r²SCAN": [0.73, 0.77]}, "top_over_the_lowest_form_eV": {"r²SCAN": 1.97}}], "lowest_route_along_[1-10]": {"hops_in_a_repeat": 6, "repeat_A": {"[1-10]": 2.11, "[11-2]": 3.65}, "highest_hop": 3, "migration_barrier_eV": {"r²SCAN": 1.97, "PBEsol": 1.87, "RPBE": 1.64}}, "lowest_route_along_[11-2]": {"hops_in_a_repeat": 6, "repeat_A": {"[1-10]": 2.11, "[11-2]": 3.65}, "highest_hop": 3, "migration_barrier_eV": {"r²SCAN": 1.97, "PBEsol": 1.87, "RPBE": 1.64}}}], "result": {"in the perfect crystal": {"migration_barrier_eV": {"r²SCAN": 3.56, "PBEsol": 3.47, "RPBE": 3.09}}, "along [1-10]": {"migration_barrier_eV": {"r²SCAN": 1.97, "PBEsol": 1.87, "RPBE": 1.64}}, "along [11-2]": {"migration_barrier_eV": {"r²SCAN": 1.97, "PBEsol": 1.87, "RPBE": 1.64}}, "segregation_energy_eV_negative_if_bound": {"r²SCAN": -2.85, "PBEsol": -2.78, "RPBE": -2.56}, "easiest_top_over_the_lowest_state_in_the_perfect_crystal_eV": {"r²SCAN": -0.88, "PBEsol": -0.91, "RPBE": -0.92}, "easiest_direction_less_the_perfect_crystal_eV": {"r²SCAN": -1.59, "PBEsol": -1.6, "RPBE": -1.45}, "agreement": "The methods agree on the sign. In r²SCAN, PBEsol and RPBE the migration barrier is lower along the boundary. They span 0.15 eV, or 9% of the largest.", "with_the_segregation_energy_counted": {"about": "That difference plus the segregation energy is the change in the activation energy of the flux that this defect carries, while it's dilute and in equilibrium with the perfect crystal. A strongly bound one soon fills its sites, and then gains less. Another defect may carry more.", "easiest_direction_less_the_perfect_crystal_eV": {"r²SCAN": -4.44, "PBEsol": -4.38, "RPBE": -4.01}, "agreement": "The methods agree on the sign. In r²SCAN, PBEsol and RPBE that flux has a lower activation energy along the boundary. They span 0.43 eV, or 10% of the largest."}, "second_code": "On the same structures and the relaxations' k-points, r²SCAN gives the easiest route a migration barrier of 1.99 eV in our DFT code and 1.98 eV in VASP, 1% apart.", "log10_rates": {"about": "The common logarithm of (kT/h) exp(−E/kT), per second, with that migration barrier as E. The prefactor is assumed, and entropies and correlation are left out, so it may be off by a few powers of ten. It's for a defect that is already there.", "at_100_C": {"easiest direction": {"r²SCAN": -13.7, "PBEsol": -12.4, "RPBE": -9.3, "spread": 4.4}, "perfect crystal": {"r²SCAN": -35.2, "PBEsol": -34.0, "RPBE": -28.8, "spread": 6.4}}, "at_400_C": {"easiest direction": {"r²SCAN": -1.6, "PBEsol": -0.9, "RPBE": 0.9, "spread": 2.5}, "perfect crystal": {"r²SCAN": -13.5, "PBEsol": -12.8, "RPBE": -10.0, "spread": 3.5}}}}, "structures": {"of": "In in place of Rh, with one Rh vacancy, at the boundary, relaxed in r²SCAN", "cell_A": [[8.4246, 0.0, 0.0], [4.2123, 7.2959, 0.0], [0.0, 0.0, 24.8671]], "boundary_at_z_A": 12.43, "symbols": "Al Al Al Al Al Al Al Al Rh Rh Rh Rh Rh Rh Rh Rh Rh Rh Rh Rh Al Al Al Al Al Al Al Al Al Al Al Al Al Al Al Al Al Al Al Al Al Al Al Al Al Al Al Al Al Al Al Al Al Al Al Al Al Al Al Al Al Al Al Al Al Al Al Al Rh Rh Rh Rh Rh Rh Rh Rh Rh Rh Rh Rh Rh Rh Rh Rh Rh Rh Rh Rh Rh Rh Rh Rh Rh Rh Rh Rh Rh Rh Rh Rh Rh Rh Rh Rh Rh Rh Rh Rh Rh Rh In", "lowest_form_A": [[0.0, 0.0, 1.22], [0.0, 0.0, 23.64], [2.11, 3.65, 1.22], [2.11, 3.65, 23.64], [4.21, 0.0, 1.22], [4.21, 0.0, 23.64], [6.32, 3.65, 1.22], [6.32, 3.65, 23.64], [2.11, 1.22, 0.0], [4.21, 2.43, 1.93], [4.21, 2.43, 22.93], [4.21, 4.86, 0.0], [6.32, 6.08, 1.93], [6.32, 6.08, 22.93], [6.32, 1.22, 0.0], [8.43, 2.43, 1.93], [8.43, 2.43, 22.93], [8.43, 4.86, 0.0], [10.53, 6.08, 1.93], [10.53, 6.08, 22.93], [2.11, 1.22, 2.72], [4.21, 2.43, 4.48], [0.0, -0.0, 6.21], [2.11, 1.21, 8.04], [4.15, 2.39, 9.72], [-0.08, -0.05, 11.19], [-0.07, -0.05, 13.68], [4.15, 2.39, 15.14], [2.11, 1.21, 16.83], [0.0, -0.0, 18.66], [4.21, 2.43, 20.39], [2.11, 1.22, 22.15], [4.21, 4.86, 2.71], [6.32, 6.08, 4.48], [2.11, 3.64, 6.21], [4.21, 4.86, 7.93], [6.32, 6.14, 9.72], [2.11, 3.73, 11.19], [2.11, 3.73, 13.68], [6.32, 6.14, 15.14], [4.21, 4.86, 16.93], [2.11, 3.64, 18.66], [6.32, 6.08, 20.39], [4.21, 4.86, 22.16], [6.32, 1.22, 2.71], [8.43, 2.43, 4.48], [4.21, -0.0, 6.21], [6.32, 1.21, 7.93], [8.48, 2.39, 9.72], [4.29, -0.05, 11.19], [4.29, -0.05, 13.68], [8.48, 2.39, 15.14], [6.32, 1.21, 16.93], [4.21, -0.0, 18.66], [8.43, 2.43, 20.39], [6.32, 1.22, 22.16], [8.42, 4.86, 2.71], [10.53, 6.08, 4.47], [6.32, 3.64, 6.22], [8.42, 4.86, 7.93], [10.53, 6.07, 9.65], [6.32, 3.64, 11.18], [6.32, 3.64, 13.68], [10.53, 6.07, 15.22], [8.42, 4.86, 16.93], [6.32, 3.64, 18.65], [10.53, 6.08, 20.4], [8.42, 4.86, 22.16], [0.0, -0.0, 3.67], [2.11, 1.21, 5.36], [4.2, 2.42, 7.07], [-0.01, -0.01, 8.74], [4.35, 2.51, 12.43], [-0.01, -0.01, 16.12], [4.2, 2.42, 17.79], [2.11, 1.21, 19.5], [0.0, -0.0, 21.19], [2.11, 3.65, 3.67], [4.22, 4.86, 5.35], [6.32, 6.08, 7.07], [2.11, 3.65, 8.74], [4.22, 4.85, 10.46], [6.32, 5.91, 12.43], [4.22, 4.85, 14.4], [2.11, 3.65, 16.12], [6.32, 6.08, 17.79], [4.22, 4.86, 19.52], [2.11, 3.65, 21.19], [4.21, -0.0, 3.67], [6.32, 1.22, 5.35], [8.43, 2.42, 7.07], [4.22, -0.01, 8.74], [6.32, 1.22, 10.46], [8.29, 2.51, 12.43], [6.32, 1.22, 14.4], [4.22, -0.01, 16.12], [8.43, 2.42, 17.79], [6.32, 1.22, 19.52], [4.21, -0.0, 21.19], [6.32, 3.65, 3.67], [8.42, 4.86, 5.35], [10.53, 6.08, 7.02], [6.32, 3.64, 8.74], [8.41, 4.85, 10.46], [10.53, 6.08, 12.43], [8.41, 4.85, 14.4], [6.32, 3.64, 16.13], [10.53, 6.08, 17.84], [8.42, 4.86, 19.52], [6.32, 3.65, 21.2], [2.11, 1.21, 12.43]], "top_of_the_easiest_route_A": [[0.0, 0.0, 1.22], [0.0, 0.0, 23.64], [2.11, 3.65, 1.22], [2.11, 3.65, 23.64], [4.21, 0.0, 1.22], [4.21, 0.0, 23.64], [6.32, 3.65, 1.22], [6.32, 3.65, 23.64], [2.11, 1.22, 0.0], [4.21, 2.43, 1.93], [4.21, 2.43, 22.93], [4.21, 4.86, 0.0], [6.32, 6.08, 1.93], [6.32, 6.08, 22.93], [6.32, 1.22, 0.0], [8.43, 2.43, 1.93], [8.43, 2.43, 22.93], [8.43, 4.86, 0.0], [10.53, 6.08, 1.93], [10.53, 6.08, 22.93], [2.11, 1.22, 2.7], [4.23, 2.44, 4.46], [0.03, 0.01, 6.19], [2.15, 1.23, 7.89], [4.26, 2.47, 9.65], [0.16, 0.0, 11.17], [-1.3, 1.7, 12.54], [4.1, 2.39, 15.2], [2.06, 1.19, 16.89], [-0.02, -0.02, 18.7], [4.19, 2.42, 20.4], [2.1, 1.21, 22.16], [4.22, 4.87, 2.7], [6.33, 6.09, 4.46], [2.13, 3.66, 6.19], [4.25, 4.88, 7.92], [6.39, 6.11, 9.63], [2.19, 3.7, 11.22], [2.47, 3.93, 13.71], [6.36, 6.06, 15.31], [4.18, 4.84, 16.86], [2.08, 3.63, 18.66], [6.3, 6.07, 20.41], [4.21, 4.86, 22.16], [6.32, 1.22, 2.69], [8.44, 2.44, 4.46], [4.24, 0.01, 6.18], [6.36, 1.23, 7.85], [8.5, 2.45, 9.77], [4.28, 0.02, 11.18], [4.11, -0.01, 13.7], [8.44, 2.35, 15.12], [6.29, 1.2, 17.04], [4.18, -0.02, 18.69], [8.41, 2.42, 20.4], [6.31, 1.21, 22.18], [8.43, 4.87, 2.7], [10.55, 6.09, 4.46], [6.35, 3.66, 6.19], [8.47, 4.88, 7.91], [10.57, 6.1, 9.66], [6.32, 3.8, 11.17], [5.96, 3.92, 13.75], [10.46, 6.06, 15.28], [8.4, 4.81, 16.93], [6.3, 3.63, 18.67], [10.52, 6.06, 20.41], [8.42, 4.86, 22.16], [0.01, 0.01, 3.66], [2.13, 1.23, 5.33], [4.24, 2.46, 7.03], [0.04, 0.03, 8.72], [4.4, 2.45, 12.41], [2.28, -1.24, 12.3], [-0.06, -0.0, 16.25], [4.17, 2.42, 17.81], [2.1, 1.2, 19.54], [-0.01, -0.01, 21.21], [2.12, 3.65, 3.66], [4.23, 4.88, 5.33], [6.34, 6.09, 7.03], [2.14, 3.66, 8.73], [4.24, 4.91, 10.45], [6.46, 8.5, 10.4], [2.08, 3.62, 16.12], [6.28, 6.05, 17.85], [4.2, 4.84, 19.53], [2.1, 3.64, 21.2], [4.22, 0.01, 3.66], [6.34, 1.23, 5.32], [8.46, 2.45, 7.04], [4.26, 0.02, 8.67], [6.34, 1.24, 10.34], [9.48, 2.11, 12.73], [6.16, 1.17, 14.58], [4.15, -0.06, 16.19], [8.42, 2.42, 17.86], [6.29, 1.21, 19.56], [4.2, -0.01, 21.21], [6.33, 3.66, 3.66], [8.45, 4.87, 5.33], [10.57, 6.09, 7.03], [6.36, 3.67, 8.72], [8.48, 4.88, 10.43], [10.49, 6.2, 12.36], [8.44, 4.77, 14.33], [6.31, 3.61, 16.14], [10.49, 6.04, 17.88], [8.4, 4.85, 19.55], [6.31, 3.64, 21.21], [0.12, -0.48, 13.72]]}, "notes_on_the_results": {"doubts": ["For In in place of Rh, with one Rh vacancy, at the boundary: its route along [1-10] passes a form with an atom on another element's site, and such routes weren't sought systematically.", "For In in place of Rh, with one Rh vacancy, at the boundary: its route along [11-2] passes a form with an atom on another element's site, and such routes weren't sought systematically."]}, "run_times": ["search for forms and paths on the learned potential PET-MAD, 2 runs (111 atoms): 32 to 1,651 s each on 16 vCPUs (AMD EPYC 9755, Intel Xeon 6975P-C).", "force constants on the learned potential PET-MAD, from which DFT's optimiser starts, 8 runs (111 atoms): 32 to 131 s each on 8 vCPUs (AMD EPYC 9755).", "r²SCAN relaxations of forms, paths and saddles in our DFT code, 9 runs (111 atoms): 8 to 65 s each on one H100.", "search for forms and paths on the learned potential PET-MAD, 11 runs (111 to 127 atoms): 1 to 681 s each on 8 vCPUs (AMD EPYC 9755).", "r²SCAN single point, with a search for lower electronic states, in our DFT code, 9 runs (111 to 112 atoms): 668 to 1,259 s each on 8 vCPUs (AMD EPYC 9755, Intel Xeon).", "PBEsol stresses of the perfect crystal, for its lattice, in our DFT code (2 atoms): 10 s on 16 vCPUs (AMD EPYC).", "PBEsol single point, with a search for lower electronic states, in our DFT code, 4 runs (111 to 112 atoms): 293 to 338 s each on 8 vCPUs (AMD EPYC 9755, Intel Xeon).", "RPBE stresses of the perfect crystal, for its lattice, in our DFT code (2 atoms): 8 s on 16 vCPUs (AMD EPYC).", "RPBE single point, with a search for lower electronic states, in our DFT code, 4 runs (111 to 112 atoms): 334 to 579 s each on 8 vCPUs (AMD EPYC, AMD EPYC 9755).", "r²SCAN relaxations of forms, paths and saddles in our DFT code, 5 runs (127 atoms): 235 to 772 s each on 8 vCPUs (AMD EPYC 9755).", "r²SCAN single point, with a search for lower electronic states, in our DFT code, 4 runs (127 atoms): 30 to 33 s each on one H100.", "PBEsol single point, with a search for lower electronic states, in our DFT code, 2 runs (127 atoms): 21 to 25 s each on one H100.", "RPBE single point, with a search for lower electronic states, in our DFT code, 2 runs (127 atoms): 25 to 26 s each on one H100.", "r²SCAN single point, with a search for lower electronic states, in our DFT code (128 atoms): 207 s on 16 vCPUs (AMD EPYC).", "PBEsol single point, with a search for lower electronic states, in our DFT code (128 atoms): 87 s on 16 vCPUs (AMD EPYC).", "RPBE single point, with a search for lower electronic states, in our DFT code (128 atoms): 80 s on 16 vCPUs (AMD EPYC)."]}